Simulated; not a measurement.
{"formula": "CaCo4P2", "space_group": "P4_2/mnm", "property": "Bader charges", "method": {"name": "r²SCAN, with Bader's analysis of the density", "program": "our DFT code", "known_error": "In our tests on over 100 crystals, our DFT code's and VASP's mean charges of an element differed by 0.01 e in the median, and by about 0.3 e at most, in perchlorates, where our DFT code's match a calculation with all the electrons."}, "notes": ["A Bader charge is not an oxidation state: in a salt it's usually smaller, and in an alloy it also counts how the atoms share the space.", "Our own script averages the atoms' charges, and gives any maximum of the density on a bond between two like atoms of a non-metal or metalloid to those atoms.", "Electrons between the atoms, as in an electride, count as an atom's unless the density has a maximum there.", "The remaining notes are on the crystal's structure and ground state.", "r²SCAN puts the magnetic metals Cr, Fe and Co too low in energy beside many of their compounds, so one that has been made can seem unstable, most of all where that element is among its competing phases.", "r²SCAN can give a metal moments that are too large, or that the real one lacks, and can choose the wrong order."], "caution": "The crystal's structure or ground state is in some doubt; see the notes after the results.", "values": {"mean_charges_e": {"Ca": 1.33, "Co": 0.1, "P": -0.86}, "mean_basin_volumes_Å3": {"Ca": 11.3, "Co": 11.3, "P": 16.1}}, "structure": {"cell": {"a": 7.038, "c": 3.574}, "sites": [["Ca", "2a", 0, 0, 0], ["Co", "8i", 0.1584, 0.5795, 0], ["P", "4f", 0.2759, 0.2759, 0]], "relaxed_in": "r²SCAN", "starting_structure": "a calculated one from the Alexandria database"}, "ground_state": {"method": "r²SCAN", "program": "our DFT code", "energy_above_hull_meV_per_atom": 94, "magnetic_order": "antiferromagnetic", "kind_of_order_is_decided_in_this_method": false}, "notes_on_the_results": {"notes": ["The remaining notes are on the crystal's structure and ground state.", "The magnetic order is undecided, since the lowest states are too close to rank with confidence."]}, "run_times": {"this_property": ["Our DFT code, r²SCAN single point with Bader charges (14 atoms, 504 k-points, spin-polarised): 62 s on 16 vCPUs (AMD EPYC)."]}}